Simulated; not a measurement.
{"formula": "SrCaAg2Bi2", "space_group": "P3m1", "property": "effective masses", "method": {"name": "r²SCAN+rVV10 without spin–orbit coupling or phonons, as the bare bands' conductivity masses, averaged over each edge's carriers at 300 K", "program": "The DFT code and BoltzTraP2 26.3.1", "known_error": "Our tests don't cover masses that fail their checks, or that are from a gap under 0.1 eV."}, "notes": ["Carrier masses, by BoltzTraP2 on the DFT code's bands in r²SCAN+rVV10 without spin–orbit coupling, whose gap is 0.06 eV. They are averaged over the carriers in all of a band edge's valleys at 300 K, with one relaxation time. The figures in these notes are only a guide, and aren't given as values."], "caution": "Some of these results are doubtful; see the notes after them.", "values": {"electron_mass_mₑ": null, "hole_mass_mₑ": null}, "structure": {"cell": {"a": 4.862, "c": 8.052}, "sites": [["Sr", "1a", 0, 0, 0], ["Ca", "1a", 0, 0, 0.4961], ["Ag", "1b", "1/3", "2/3", 0.3193], ["Ag", "1c", "2/3", "1/3", 0.7793], ["Bi", "1b", "1/3", "2/3", 0.7111], ["Bi", "1c", "2/3", "1/3", 0.2289]], "relaxed_in": "r²SCAN+rVV10", "starting_structure": "a calculated one from the Open Quantum Materials Database"}, "ground_state": {"method": "r²SCAN+rVV10", "program": "dft", "energy_above_hull_meV_per_atom": 3, "magnetic_order": "none"}, "notes_on_the_results": {"notes": ["Electrons, whose edge lies at Γ: 0.051 mₑ in the ab plane and 0.20 along c, with a harmonic mean of 0.068. Their density-of-states mass, with all bands and valleys, is 0.059 mₑ. At the edge's own wavevector, the next band lies 0.20 eV higher. Among the states within 0.1 eV of the edge, that vertical distance falls to about 0.14 eV.", "Holes, whose edge lies at Γ: 0.14 mₑ in the ab plane and 0.46 along c, with a harmonic mean of 0.19. Their density-of-states mass, with all bands and valleys, is 0.29 mₑ. Two bands meet at the edge, to within 5 meV.", "With a gap under 0.1 eV the masses are unsure, since a slight error in the levels could close it, or change a light mass greatly.", "The remaining notes are on the crystal's structure and ground state.", "In r²SCAN+rVV10, a gap as narrow as this crystal's is often half the real one, or less.", "Spin–orbit coupling takes the ground state's density of states at the Fermi level from 0.00 to 0.03 per eV per atom."]}, "run_times": {"this_property": ["r²SCAN+rVV10 single point with band energies (6 atoms, 320 k-points, bands at 44 k-points): 18 s on 4 vCPUs (AMD EPYC).", "r²SCAN+rVV10 single point with band energies, 5 runs (6 atoms, 320 k-points): from 10 s (bands at 251 k-points) to 15 s (bands at 320 k-points) on 16 vCPUs (AMD EPYC), summing to 64 s.", "BoltzTraP2, band interpolation and Boltzmann transport (6 atoms, 4 bands, 585 irreducible k-points): 40 s on 4 vCPUs (AMD EPYC).", "Together these used 21 vCPU-minutes."]}}